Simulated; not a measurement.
{"formula": "Zr2SiAsSe2", "space_group": "P-4m2", "property": "plasma frequency and Fermi velocity", "method": {"name": "r²SCAN+rVV10", "program": "The DFT code and BoltzTraP2 26.3.1", "known_error": "In our tests on 28 metals, its plasma frequencies missed the measured ones by 13% in the median and were mostly too high, most of all in the magnets Fe and FeSn, at 1.7 and 2.6 times the measured."}, "notes": ["BoltzTraP2 interpolated the bands from 180 irreducible k-points. The sums over the Fermi surface are at 300 K, without spin–orbit coupling. The plasma frequency is Drude's, unscreened. All electrons are taken to have one mean free path λ, which isn't calculated. Correlations that make electrons heavier are left out."], "caution": "The crystal's structure or ground state is in some doubt; see the notes after the results.", "values": {"plasma_frequency_eV": 4.02, "rms_fermi_velocity_1e5_m_per_s": 5.9, "resistivity_times_mean_free_path_1e-16_ohm_m2": 21.0, "lowest_plasma_frequency_eV": 1.66, "highest_plasma_frequency_eV": 4.78, "resistivity_times_mean_free_path_along_best_axis_1e-16_ohm_m2": 15.7, "resistivity_times_mean_free_path_along_worst_axis_1e-16_ohm_m2": 65.0}, "structure": {"cell": {"a": 3.703, "c": 8.283}, "sites": [["Zr", "2g", 0, 0.5, 0.2538], ["Si", "1a", 0, 0, 0], ["As", "1b", 0.5, 0.5, 0], ["Se", "2g", 0, 0.5, 0.6235]], "relaxed_in": "r²SCAN+rVV10", "starting_structure": "a calculated one, made by putting other elements into a structure from the Materials Project or the Crystallography Open Database and relaxing it with the learned potential PET-OMat"}, "ground_state": {"method": "r²SCAN+rVV10", "program": "dft", "energy_above_hull_meV_per_atom": 41, "magnetic_order": "none"}, "notes_on_the_results": {"notes": ["The plasma frequency is 4.78 eV in the ab plane and 1.66 along c, with a root mean square of 4.02. On their own k-mesh, these sums have 0.34 states per eV and atom at the Fermi level.", "The resistivity times λ is 15.7 × 10⁻¹⁶ Ω m² in the ab plane and 65.0 along c, with a harmonic mean of 21.0.", "The remaining notes are on the crystal's structure and ground state.", "The crystal's relaxation moved far from the starting structure.", "The crystal's strongest bonds, judged by their lengths, formed layers before its relaxation, and now form a three-dimensional network."]}, "run_times": {"this_property": ["r²SCAN+rVV10 single point with band energies, 2 runs (6 atoms, 384 k-points): 11 s (bands at 75 k-points) and 14 s (bands at 180 k-points) on 4 vCPUs (AMD EPYC).", "r²SCAN+rVV10 single point with band energies (6 atoms, 384 k-points, bands at 320 k-points): 8 s on 16 vCPUs (AMD EPYC).", "BoltzTraP2, band interpolation and Boltzmann transport, 2 runs (6 atoms, 3 bands): 4 s (75 irreducible k-points) and 4 s (180 irreducible k-points) on 4 vCPUs (AMD EPYC).", "Together these used 4.3 vCPU-minutes."]}}